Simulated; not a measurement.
{"formula": "SrNi2S3", "space_group": "P4_12_12", "property": "relaxed structure and formation energy", "method": {"name": "r²SCAN", "program": "dft", "known_error": "On compounds other than oxides and halides in our tests, it missed measured formation enthalpies by 0.06 eV per atom and volumes by 1.6% on average. Its competing phases and elements may have used any of our builds. Put on one zero, their energies agreed within 0.13 meV per atom in nine of ten, but about one magnetic run in fifty ended in another state."}, "notes": ["The hull is built from a list of measured and predicted phases of these elements, in the same method. Most of those were relaxed by a learned potential and then loosely by DFT, which in a few left the potential's cell as it was.", "In our tests the cohesive energies of 22 transition metals missed by 0.4 eV per atom on average, and a compound carries its elements' errors in proportion.", "A label such as S1 counts that element's sites, in the structure's order.", "Our list of phases has no other structure of this formula, so none was compared."], "caution": "Some of these results are doubtful; see the notes after them.", "values": {"formation_energy_eV_per_atom": -1.063, "energy_above_hull_meV_per_atom": 83, "cohesive_energy_eV_per_atom": 4.39, "band_gap_eV": 0.64, "gap_is_direct": false, "least_direct_gap_eV": 0.84, "density_g_per_cm3": 4.15, "volume_Å3_per_atom": 20.08, "magnetic_order": "none", "dimensions_of_bonding": 3, "is_polar": false, "nearest_neighbours_Å": {"Ni–S": 2.17, "Sr–S": 2.99}, "neighbours": {"Sr": "6 S (2 at 2.99, 2 at 3.15 and 2 at 3.28 Å) [SrS₆ octahedron, angles 79 to 100°]", "Ni": "4 S (2 at 2.17, 1 at 2.18 and 1 at 2.19 Å) [NiS₄ square, angles 85 to 96°]", "S1": "4 Ni at 2.17 Å", "S2": "2 Ni at 2.18 and 2.19 Å (94° apart) and 3 Sr (1 at 2.99, 1 at 3.15 and 1 at 3.28 Å)"}, "shortest_distances_of_other_pairs_Å": {"Ni–Ni": 3.2, "Sr–Ni": 3.5}, "lowest_mixture_of_other_formulas": [{"formula": "NiS", "space_group": "P6_3/mmc", "share_of_atoms": 0.667, "formation_energy_eV_per_atom": -0.486}, {"formula": "SrS", "space_group": "Fm-3m", "share_of_atoms": 0.333, "formation_energy_eV_per_atom": -2.464, "structure_is_from": "the Materials Project"}], "energy_above_that_mixture_meV_per_atom": 83}, "structure": {"cell": {"a": 6.4, "c": 11.767}, "sites": [["Sr", "4a", 0.2028, 0.2028, 0], ["Ni", "8b", 0.0021, 0.2502, 0.3754], ["S", "4a", 0.7475, 0.7475, 0], ["S", "8b", 0.1927, 0.2516, 0.7476]], "relaxed_in": "r²SCAN", "before_relaxation": {"source": "a guess, made by putting other elements into a known structure and scaling its cell", "space_group": "P4_12_12", "cell": {"a": 6.472, "c": 11.814}, "sites": [["Sr", "4a", 0.1782, 0.1782, 0], ["Ni", "8b", 0.0064, 0.2492, 0.3752], ["S", "4a", 0.7406, 0.7406, 0], ["S", "8b", 0.1631, 0.2561, 0.7468]]}}, "notes_on_the_results": {"notes": ["DFT reaches this structure both by itself and after a learned potential has taken the relaxation's first steps. No distortion of lower symmetry was looked for, except any that an order of spins or orbitals brings, so the crystal may be unstable against one.", "With a gap as narrow as this crystal's, r²SCAN can put the wrong valley lowest, as it does in Ge.", "Through its 6 S, Sr shares edges with 4 Sr, and corners with 4 Sr (Sr–S–Sr 170°) and 12 Ni. Through its 4 S, Ni shares edges with 2 Ni, and corners with 6 Sr and 4 Ni (Ni–S–Ni 116 to 118°).", "The formation energy is relative to fcc Sr (ferromagnetic in r²SCAN, unlike the real metal; the moments lower that metal by about 8 meV per Sr atom), ferromagnetic fcc Ni and orthorhombic S₈.", "No lower state came from starting with parallel spins.", "The band gap is indirect, from Γ to a point near k = (0.33, 0.28, 0). The least direct gap lies at a point near k = (0.28, 0, 0). Here k is in the reciprocal axes of the conventional cell.", "At its size, the gap in r²SCAN is typically 20 to 40% too narrow, by our tests, and can be under half the real one."]}, "run_times": {"relaxation_and_ground_state": ["The learned potential PET-OMat, first guess at the structure, which DFT may not use (24 atoms): 8 s on 4 vCPUs (Intel Xeon).", "r²SCAN single point, 5 runs (24 atoms): from 16 s (36 k-points, light settings) to 47 s (96 k-points) on 4 vCPUs (AMD EPYC), summing to 3.0 min.", "r²SCAN single point, 2 runs (24 atoms, 128 k-points): 16 to 17 s each on 16 vCPUs (AMD EPYC).", "r²SCAN relaxation (24 atoms, 75 k-points, 6 steps): 19 s on 16 vCPUs (AMD EPYC).", "r²SCAN relaxation (24 atoms, 18 k-points, 4 steps): 26 s on 4 vCPUs (AMD EPYC).", "r²SCAN single point with band energies, 2 runs (24 atoms, 75 k-points): 18 s (bands at 17 k-points) and 25 s (bands at 46 k-points) on 16 vCPUs (AMD EPYC).", "Together these used 40 vCPU-minutes."]}}